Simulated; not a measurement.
{"formula": "Rb2NaPuOF5", "space_group": "I4mm", "property": "relaxed structure and formation energy", "method": {"name": "r²SCAN", "program": "dft", "known_error": "On compounds of Pa to Cm in our tests, with or without rVV10, it missed over 50 measured formation enthalpies by 0.07 to 0.08 eV per atom and 147 volumes by 2.2% on average."}, "notes": ["A learned potential took the relaxation's first steps, and DFT finished it. No distortion of lower symmetry was looked for, except any that an order of spins or orbitals brings, so the crystal may be unstable against one.", "The values with spin–orbit coupling rest on a further run, with no atom moved and the spins started along c. All the others leave it out. With Pa to Cm we haven't tested the coupling's effect on the formation energy against measurement, and it can differ much between functionals and between programs.", "The hull is built from a list of measured and predicted phases of these elements, in the same method. Most of those were relaxed by a learned potential and then loosely by DFT, which in a few left the potential's cell as it was.", "In our tests the cohesive energies of Th to Cm missed by up to 1 eV per atom.", "The density takes Pu's mass number as 244.", "A label such as F1 counts that element's sites, in the structure's order.", "Our list of phases has no other structure of this formula, so none was compared.", "A partly filled 5f shell has several states in r²SCAN, and a calculation can end in one that is up to 0.1 eV per atom above the lowest, with another gap and another ranking of the magnetic orders.", "The moments on plutonium are the spins alone, without the orbital moment, which opposes the spin and is usually as large or larger. The real moments on plutonium, and their order, may be quite different, or they may vanish.", "Plutonium has no stable isotope, so this crystal is radioactive.", "With spin–orbit coupling a gap in r²SCAN is usually too narrow, so it needn't be nearer the real one than the gap without.", "r²SCAN can choose the wrong magnetic order, or give one to a crystal that really has none."], "caution": "Some of these results are doubtful; see the notes after them.", "structure": {"cell": {"a": 6.358, "c": 8.819}, "sites": [["Rb", "4b", 0, 0.5, 0], ["Na", "2a", 0, 0, 0.2404], ["Pu", "2a", 0, 0, 0.7583], ["O", "2a", 0, 0, 0.9773], ["F", "2a", 0, 0, 0.5053], ["F", "8c", 0.2509, 0.2509, 0.2473]], "relaxed_in": "r²SCAN", "before_relaxation": {"source": "a calculated one from the Open Quantum Materials Database", "left_out_as_compressed": true, "compared_with": "the relaxed cell, which is over 3% larger"}}, "values": {"formation_energy_eV_per_atom": -3.249, "energy_above_hull_meV_per_atom": 62, "cohesive_energy_eV_per_atom": 4.55, "band_gap_eV": 1.59, "gap_is_direct": false, "least_direct_gap_eV": 1.6, "density_g_per_cm3": 5.11, "volume_Å3_per_atom": 17.82, "magnetic_order": "ferromagnetic", "kind_of_order_is_decided_in_this_method": false, "net_moment_μB_per_formula_unit": 4.0, "formation_energy_with_spin_orbit_eV_per_atom": -3.257, "band_gap_with_spin_orbit_eV": 1.37, "dimensions_of_bonding": 3, "is_polar": true, "nearest_neighbours_Å": {"Pu–O": 1.93, "Pu–F": 2.23, "Na–F": 2.26, "Rb–F": 3.13}, "neighbours": {"Rb": "10 F (4 at 3.13, 4 at 3.17 and 2 at 3.18 Å) and 2 O at 3.19 Å [RbF₁₀O₂ cuboctahedron]", "Na": "5 F (4 at 2.26 and 1 at 2.34 Å) and 1 O at 2.32 Å [NaF₅O octahedron]", "Pu": "1 O at 1.93 Å and 5 F (1 at 2.23 and 4 at 2.24 Å) [PuOF₅ octahedron, uneven bonds]", "O": "1 Pu at 1.93 Å, 1 Na at 2.32 Å and 4 Rb at 3.19 Å", "F1": "1 Pu at 2.23 Å, 1 Na at 2.34 Å and 4 Rb at 3.18 Å", "F2": "1 Pu at 2.24 Å, 1 Na at 2.26 Å and 4 Rb (2 at 3.13 and 2 at 3.17 Å)"}, "shortest_distances_of_other_pairs_Å": {"Rb–Na": 3.82, "Rb–Pu": 3.83}, "lowest_mixture_of_other_formulas": [{"formula": "Rb3PuF7", "space_group": "Cm", "share_of_atoms": 0.55, "formation_energy_eV_per_atom": -3.447, "structure_is_from": "Alexandria"}, {"formula": "NaF", "space_group": "Fm-3m", "share_of_atoms": 0.2, "formation_energy_eV_per_atom": -2.951, "structure_is_from": "the Materials Project"}, {"formula": "PuO2", "space_group": "Fm-3m", "share_of_atoms": 0.15, "formation_energy_eV_per_atom": -3.581, "structure_is_from": "the Materials Project"}, {"formula": "RbF", "space_group": "Fm-3m", "share_of_atoms": 0.1, "formation_energy_eV_per_atom": -2.87, "structure_is_from": "the Materials Project"}], "energy_above_that_mixture_meV_per_atom": 62}, "notes_on_the_results": {"notes": ["Through its 1 O and 5 F, Na shares corners with 6 Pu. Through its 1 O and 5 F, Pu shares corners with 6 Na. That count leaves out Rb.", "The formation energy is relative to bcc Rb, bcc Na, distorted δ-Pu (not its usual form, antiferromagnetic in r²SCAN, unlike the real metal), O₂ molecules and F₂ molecules.", "The magnetic order is undecided, since the lowest states are too close to rank with confidence.", "A distortion to a lower symmetry strains the crystal by up to 1.4% and shifts atoms by up to 0.07 Å, which is averaged out in the structure that is given.", "The band gap is indirect, from the zone-boundary point k = (0.5, 0.5, 0) to the zone-boundary point k = (0.5, 0, 0.5). Both edges of the gap belong to the majority spin. The least direct gap within one spin lies at a point near k = (0.62, 0, 0). r²SCAN puts the filled 5f levels of plutonium too high and the empty ones too low, so the real gap may be much wider than r²SCAN's, as it was by 1.5 to 2 eV in our tests of three dioxides. Here k is in the reciprocal axes of the conventional cell.", "A run with spin–orbit coupling can settle in several states, so it was started both afresh and from the saved density of a run without the coupling. The start from the density gives the values with the coupling, since it ended 80 meV per Pu atom below the fresh start, which had a gap of 1.34 eV. These starts can't rule out a still lower state. Each run that read the density was on the DFT code, and its time includes a repeat of the run that saved it."]}, "run_times": {"relaxation_and_ground_state": ["The learned potential PET-OMat, first guess at the structure, which DFT may not use (10 atoms): 14 s on 4 vCPUs (AMD EPYC).", "r²SCAN single point, 9 runs (spin-polarised): from 7 s (10 atoms, 45 k-points, light settings) to 58 s (20 atoms, 32 k-points, light settings) on 4 vCPUs, summing to 3.9 min.", "r²SCAN single point, 3 runs (spin-polarised): from 19 s (20 atoms, 108 k-points) to 41 s (10 atoms, 6×6×6 k-mesh) on 16 vCPUs, summing to 91 s.", "r²SCAN relaxation (10 atoms, 75 k-points, spin-polarised, 7 steps): 64 s on 4 vCPUs (AMD EPYC).", "r²SCAN relaxation (20 atoms, 30 k-points, spin-polarised, 7 steps): 1.8 min on 16 vCPUs (Intel Xeon).", "r²SCAN single point with band energies, 2 runs (10 atoms, 6×6×6 k-mesh, spin-polarised): 46 s (bands at 28 k-points) and 57 s (bands at 118 k-points) on 16 vCPUs (Intel Xeon).", "r²SCAN single point with band energies (10 atoms, 45 k-points, bands at 18 k-points, spin-polarised): 23 s on 4 vCPUs (AMD EPYC).", "r²SCAN+SOC single point with band energies, 2 runs (10 atoms, 45 k-points): 4.4 min (bands at 18 k-points) and 5.4 min (with a search for the band edges over many further k-points) on 16 vCPUs (Intel Xeon).", "r²SCAN+SOC single point with band energies, 2 runs (10 atoms, 45 k-points): 3.2 min (bands at 18 k-points) and 13 min (with a search for the band edges over many further k-points) on 4 vCPUs (Intel Xeon).", "Together these used 5.4 vCPU-hours."]}}